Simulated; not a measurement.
{"formula": "BiTiSe2", "space_group": "C2/c", "property": "relaxed structure and formation energy", "method": {"name": "r²SCAN", "program": "dft", "known_error": "On compounds other than oxides and halides in our tests, it missed measured formation enthalpies by 0.06 eV per atom and volumes by 1.6% on average. Its competing phases and elements may have used any of our builds. Put on one zero, their energies agreed within 0.13 meV per atom in nine of ten, but about one magnetic run in fifty ended in another state."}, "notes": ["A learned potential took the relaxation's first steps, and DFT finished it. No distortion of lower symmetry was looked for, except any that an order of spins or orbitals brings, so the crystal may be unstable against one.", "The values with spin–orbit coupling rest on a further run, with no atom moved and the spins started along c. All the others leave it out.", "The hull is built from a list of measured and predicted phases of these elements, in the same method. Most of those were relaxed by a learned potential and then loosely by DFT, which in a few left the potential's cell as it was.", "In our tests the cohesive energies of 22 transition metals missed by 0.4 eV per atom on average, and a compound carries its elements' errors in proportion.", "Without spin–orbit coupling, which lowers free atoms of Tl, Pb, Bi and Po, the cohesive energy is too high.", "The states at the Fermi level are averaged over about 0.1 eV.", "Our list of phases has no other structure of this formula, so none was compared.", "Without a U, r²SCAN can turn an insulating sulfide or selenide with moments into a metal, as r²SCAN did GaV₄S₈ in our tests, though most such metals had no gap in HSE06 either."], "caution": "Some of these results are doubtful; see the notes after them.", "structure": {"cell": {"a": 18.033, "b": 3.555, "c": 6.248, "beta": 96.6}, "sites": [["Bi", "4e", 0, 0.1638, 0.25], ["Ti", "4c", 0.25, 0.25, 0], ["Se", "8f", 0.1652, 0.2468, 0.3041]], "relaxed_in": "r²SCAN", "before_relaxation": {"source": "a calculated one from the Alexandria database", "space_group": "C2/c", "cell": {"a": 18.268, "b": 3.539, "c": 6.201, "beta": 96.15}, "sites": [["Bi", "4e", 0, 0.1846, 0.25], ["Ti", "4c", 0.25, 0.25, 0], ["Se", "8f", 0.1648, 0.2476, 0.3052]]}}, "values": {"formation_energy_eV_per_atom": -0.904, "energy_above_hull_meV_per_atom": 69, "cohesive_energy_eV_per_atom": 3.91, "band_gap_eV": 0.0, "states_at_fermi_level_per_eV_per_atom": 0.46, "unenhanced_sommerfeld_coefficient_mJ_per_K2_per_mol_of_atoms": 1.08, "density_g_per_cm3": 6.92, "volume_Å3_per_atom": 24.87, "magnetic_order": "antiferromagnetic", "kind_of_order_is_decided_in_this_method": true, "net_moment_μB_per_formula_unit": 0.0, "formation_energy_with_spin_orbit_eV_per_atom": -0.91, "band_gap_with_spin_orbit_eV": 0.0, "states_at_fermi_level_with_spin_orbit_per_eV_per_atom": 0.52, "dimensions_of_bonding": 3, "is_polar": false, "nearest_neighbours_Å": {"Ti–Se": 2.55, "Bi–Se": 2.97}, "neighbours": {"Bi": "2 Se at 2.97 Å (169° apart) and 4 Bi (2 at 3.33 and 2 at 3.56 Å)", "Ti": "6 Se (2 at 2.55 and 4 at 2.57 Å) [TiSe₆ octahedron]", "Se": "3 Ti (1 at 2.55 and 2 at 2.57 Å) and 1 Bi at 2.97 Å"}, "shortest_distances_of_other_pairs_Å": {"Ti–Ti": 3.56}, "lowest_mixture_of_other_formulas": [{"formula": "TiSe2", "space_group": "P-3m1", "share_of_atoms": 0.75, "formation_energy_eV_per_atom": -1.297, "structure_is_from": "the Materials Project"}, {"formula": "Bi", "share_of_atoms": 0.25}], "energy_above_that_mixture_meV_per_atom": 69}, "notes_on_the_results": {"notes": ["Through its 6 Se, Ti shares edges with 6 Ti. That count leaves out Bi.", "The formation energy is relative to rhombohedral Bi, ω-Ti (lower in r²SCAN than its usual form) and trigonal Se.", "DFT often gives a metal weak moments that the real one lacks, so this one's may not be real.", "In its magnetic order, a distortion shifts atoms by up to 0.03 Å, which is averaged out in the structure that is given. Before that averaging, Ti has 6 Se at 2.55 to 2.59 Å."]}, "run_times": {"relaxation_and_ground_state": ["The learned potential PET-MAD, first guess at the structure, which DFT may not use (8 atoms): 9 s on 4 vCPUs (Intel Xeon).", "r²SCAN single point, 5 runs (8 atoms): from 9 s (160 k-points, light settings) to 22 s (160 k-points, spin-polarised, light settings) on 4 vCPUs (Intel Xeon), summing to 78 s.", "r²SCAN single point, 14 runs (spin-polarised): from 7 s (16 atoms, 80 k-points, light settings) to 43 s (8 atoms, 480 k-points) on 16 vCPUs, summing to 6.1 min.", "r²SCAN relaxation, 9 runs: from 27 s (8 atoms, 225 k-points, spin-polarised, 7 steps) to 3.0 min (16 atoms, 240 k-points, spin-polarised, 4 steps) on 16 vCPUs, summing to 8.1 min.", "r²SCAN single point with band energies (16 atoms, 240 k-points, bands at 177 k-points, spin-polarised): 4.6 min on 16 vCPUs (Intel Xeon).", "r²SCAN single point with density of states (16 atoms, 60 k-points, 480-point k-mesh for the density of states, spin-polarised): 38 s on 16 vCPUs (AMD EPYC).", "r²SCAN+SOC single point with density of states (16 atoms, 60 k-points, 480-point k-mesh for the density of states): 4.5 min on 16 vCPUs (Intel Xeon).", "Together these used 6.5 vCPU-hours."]}}